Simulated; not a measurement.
{"formula": "YPtGa2", "space_group": "Cmcm", "property": "Bader charges", "method": {"name": "r²SCAN, with Bader's analysis of the density", "program": "our DFT code", "known_error": "In our tests on over 100 crystals, our DFT code's and VASP's mean charges of an element differed by 0.01 e in the median, and by about 0.3 e at most, in perchlorates, where our DFT code's match a calculation with all the electrons."}, "notes": ["A Bader charge is not an oxidation state: in a salt it's usually smaller, and in an alloy it also counts how the atoms share the space.", "Our own script averages the atoms' charges, and gives any maximum of the density on a bond between two like atoms of a non-metal or metalloid to those atoms.", "Electrons between the atoms, as in an electride, count as an atom's unless the density has a maximum there.", "The values leave out spin–orbit coupling."], "structure": {"cell": {"a": 4.364, "b": 10.134, "c": 6.627}, "sites": [["Y", "4c", 0, 0.0859, 0.25], ["Pt", "4c", 0, 0.7971, 0.25], ["Ga", "8f", 0, 0.3695, 0.0536]], "relaxed_in": "r²SCAN", "starting_structure": "a calculated one from the Alexandria database"}, "values": {"mean_charges_e": {"Y": 1.72, "Pt": -1.68, "Ga": -0.02}, "mean_basin_volumes_Å3": {"Y": 15.0, "Pt": 24.7, "Ga": 16.8}}, "ground_state": {"method": "r²SCAN", "program": "our DFT code", "energy_above_hull_meV_per_atom": 0, "magnetic_order": "none"}, "run_times": {"this_property": ["Our DFT code, r²SCAN single point with Bader charges (8 atoms, 600 k-points): 25 s on 4 vCPUs (AMD EPYC)."]}}